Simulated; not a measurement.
{"formula": "CrMnZn2", "space_group": "Pm", "property": "altermagnetism and spin splitting", "method": {"name": "r²SCAN", "program": "dft", "known_error": "Its classing of a given order agreed with a second analysis for all 137 antiferromagnets in our tests, so it is as sure as the calculated order and structure."}, "notes": ["These values belong to the calculated collinear order, which may well not be the real one, and another order would have others.", "In the calculated order, spins are opposed in all of the Cr–Mn pairs at 2.59 Å and in all of the Cr–Cr pairs at 2.67 Å. The real crystal's pattern can be another.", "The remaining notes are on the crystal's structure and ground state.", "r²SCAN puts the magnetic metals Cr, Fe and Co too low in energy beside many of their compounds, so one that has been made can seem unstable, most of all where that element is among its competing phases.", "r²SCAN can give a metal moments that are too large, or that the real one lacks, and can choose the wrong order."], "structure": {"cell": {"a": 2.665, "b": 4.261, "c": 5.013, "beta": 97.61}, "sites": [["Cr", "1a", 0, 0, 0], ["Mn", "1b", 0.1802, 0.5, 0.736], ["Zn", "1a", 0.558, 0, 0.5019], ["Zn", "1b", 0.6066, 0.5, 0.2333]], "relaxed_in": "r²SCAN", "starting_structure": "a calculated one from the Alexandria database"}, "values": {"is_altermagnet": false, "largest_spin_moment_within_a_sphere_μB": 3.61}, "ground_state": {"method": "r²SCAN", "program": "dft", "energy_above_hull_meV_per_atom": 69, "magnetic_order": "antiferromagnetic"}, "notes_on_the_results": {"notes": ["It isn't an altermagnet, since a translation takes one spin's atoms to the other's, which makes the two spins' bands the same at every k-point. None of the orders that were searched is one.", "The remaining notes are on the crystal's structure and ground state.", "The crystal's relaxation began in space group P4mm with 4 atoms in the primitive cell, and didn't keep that symmetry."]}}